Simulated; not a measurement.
{"formula": "Tl2PbIn2Br6", "space_group": "C2/m", "property": "electric field gradients and quadrupole couplings", "method": {"name": "r²SCAN+rVV10", "program": "dft", "known_error": "In our tests on 74 crystals, 83 quadrupole couplings of various elements lay typically 10% from the measured ones, and within 25% four times in five, though small ones can be far off."}, "notes": ["The gradients are for atoms at rest. Vzz is the tensor's principal value of largest size. A coupling is the size of eQVzz/h, for the isotope's tabulated quadrupole moment Q (Stone, IAEA, INDC(NDS)-0833, 2021). A site's number counts its element's sites in the structure's order.", "Spin–orbit coupling is left out, which can move the gradients at and beside Tl, Pb and In. In our tests it moved some heavy elements' by next to nothing, and Bi's in Bi₂Se₃ by over half.", "We haven't compared a gradient at Tl and Pb with measurement, so the known error doesn't cover it.", "The remaining notes are on the crystal's structure and ground state.", "Without spin–orbit coupling, the gap in r²SCAN+rVV10 of a halide of Tl or Pb is typically about 10% too narrow.", "With spin–orbit coupling a gap in r²SCAN+rVV10 is usually too narrow, so it needn't be nearer the real one than the gap without."], "caution": "Some of these results are doubtful; see the notes after them.", "values": {"sites": {"Tl": {"Vzz_1e21_V_per_m2": -4.89, "asymmetry": 0.81}, "Pb": {"Vzz_1e21_V_per_m2": 6.25, "asymmetry": 0.19}, "In": {"Vzz_1e21_V_per_m2": 0.94, "asymmetry": 0.12, "isotope": "115In", "quadrupole_coupling_size_MHz": 17.6, "highest_NQR_line_MHz": 2.92}, "Br1": {"Vzz_1e21_V_per_m2": 2.74, "asymmetry": 0.05, "Vzz_axis": "at 16° to its shortest bond (to Pb)", "isotope": "79Br", "quadrupole_coupling_size_MHz": 20.4, "highest_NQR_line_MHz": 10.2}, "Br2": {"Vzz_1e21_V_per_m2": 7.34, "asymmetry": 0.94, "Vzz_axis": "along its bonds to In and Pb", "isotope": "79Br", "quadrupole_coupling_size_MHz": 54.8, "highest_NQR_line_MHz": 31.2}}}, "structure": {"cell": {"a": 8.464, "b": 12.74, "c": 7.811, "beta": 105.07}, "sites": [["Tl", "4g", 0, 0.3555, 0], ["Pb", "2a", 0, 0, 0], ["In", "4h", 0, 0.1874, 0.5], ["Br", "4i", 0.1969, 0, 0.7214], ["Br", "8j", 0.2172, 0.1661, 0.2159]], "relaxed_in": "r²SCAN+rVV10", "starting_structure": "a calculated one from the Alexandria database"}, "ground_state": {"method": "r²SCAN+rVV10", "program": "dft", "energy_above_hull_meV_per_atom": 63, "magnetic_order": "none"}, "notes_on_the_results": {"notes": ["By Löwdin's projections, Br1's p orbital along the axis of Vzz holds 1.78 electrons, and the two across it 1.79 each on average; Br2's p orbital along the axis of Vzz holds 1.74 electrons, and the two across it 1.81 each on average. These counts move charge from anions to cations, so they compare only between sites with like neighbours, and to about 0.03 electron. In our tests an imbalance of under 0.2 electron followed the gradient poorly.", "Where the asymmetry is near 1, Vzz's sign and axis say little."]}, "run_times": {"this_property": ["r²SCAN+rVV10 single point with electric field gradients (11 atoms, 96 k-points): 9 s on 16 vCPUs (Intel Xeon).", "r²SCAN+rVV10 single point (11 atoms, 96 k-points): 13 s on 16 vCPUs (Intel Xeon).", "Together these used 5.9 vCPU-minutes."]}}